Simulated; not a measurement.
{"formula": "Y2Co3Ge", "space_group": "P6_3/mmc", "property": "electric field gradients and quadrupole couplings", "method": {"name": "r²SCAN", "program": "dft", "known_error": "In our tests on 74 crystals, none a known magnet or with a U, 83 quadrupole couplings lay typically 10% from the measured ones, but small ones can be far off, and in four salts with nearly degenerate d orbitals Fe's Mössbauer splittings were mostly 1.6 to 3 times too large."}, "notes": ["The gradients are for atoms at rest. Vzz is the tensor's principal value of largest size. A coupling is the size of eQVzz/h, for the isotope's tabulated quadrupole moment Q (Stone, IAEA, INDC(NDS)-0833, 2021).", "The gradients are those of the magnetic state, whose order, uneven filling of the orbitals or slight distortion can give a site a gradient or an asymmetry that the structure's symmetry forbids. Where it makes a site's atoms differ, the largest is given. An NQR line leaves out the hyperfine field of that order, which would split it.", "The remaining notes are on the crystal's structure and ground state.", "r²SCAN puts the magnetic metals Cr, Fe and Co too low in energy beside many of their compounds, so one that has been made can seem unstable, most of all where that element is among its competing phases.", "r²SCAN can give a metal moments that are too large, or that the real one lacks, and can choose the wrong order."], "caution": "Some of these results are doubtful; see the notes after them.", "values": {"sites": {"Y": {"Vzz_1e21_V_per_m2": -2.17, "asymmetry": 0.0}, "Co": {"Vzz_1e21_V_per_m2": -1.06, "asymmetry": 0.66, "Vzz_axis": "at right angles to c", "isotope": "59Co", "quadrupole_coupling_size_MHz": 10.8, "highest_NQR_line_MHz": 2.21}, "Ge": {"Vzz_1e21_V_per_m2": 4.81, "asymmetry": 0.0, "isotope": "73Ge", "quadrupole_coupling_size_MHz": 22.8, "highest_NQR_line_MHz": 3.8}}}, "structure": {"cell": {"a": 5.149, "c": 8.592}, "sites": [["Y", "4f", "1/3", "2/3", 0.0694], ["Co", "6h", 0.8252, 0.6504, 0.25], ["Ge", "2a", 0, 0, 0]], "relaxed_in": "r²SCAN", "starting_structure": "a calculated one from the Alexandria database"}, "ground_state": {"method": "r²SCAN", "program": "dft", "energy_above_hull_meV_per_atom": 129, "magnetic_order": "ferromagnetic"}, "notes_on_the_results": {"notes": ["By Löwdin's projections, Co's d orbitals hold 7.76 electrons, and dxy + dx²−y² − (dxz + dyz)/2 − dz² is −0.10, with z along the axis of Vzz. These counts move charge from anions to cations, so they compare only between sites with like neighbours, and to about 0.03 electron. A positive imbalance makes Vzz more positive, but uneven p orbitals, which aren't counted, often outweigh it.", "At Y and Ge, a coarser mesh of k-points may change the gradient by up to a quarter, or by 0.04 × 10²¹ V/m² where it is small."]}, "run_times": {"this_property": ["r²SCAN single point with electric field gradients, 2 runs (12 atoms, spin-polarised): 29 s (600 k-points) and 30 s (1,176 k-points) on 16 vCPUs (AMD EPYC).", "r²SCAN single point (12 atoms, 600 k-points, spin-polarised): 41 s on 16 vCPUs (Intel Xeon).", "Together these used 27 vCPU-minutes."]}}